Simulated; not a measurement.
{"formula": "AlVO4", "space_group": "I-4", "property": "effective masses", "method": {"name": "r²SCAN without spin–orbit coupling or phonons, as the bare bands' conductivity masses, averaged over each edge's carriers at 300 K", "program": "The DFT code and BoltzTraP2 26.3.1"}, "notes": ["A carrier's mass is the harmonic mean over directions.", "The distance to the next band is the least at one k-point, among the states within 0.1 eV of the edge.", "Coordinates of k are in the reciprocal axes of the conventional cell.", "The remaining notes are on the crystal's structure and ground state.", "In our tests on thirteen oxides of pentavalent V, the gap in r²SCAN was from 13% narrower than the measured one to 30% wider, and more often wider."], "caution": "Some of these results are doubtful; see the notes after them.", "structure": {"cell": {"a": 5.547, "c": 7.937}, "sites": [["Al", "2a", 0, 0, 0], ["V", "2c", 0, 0.5, 0.25], ["O", "8g", 0.0438, 0.2536, 0.1267]], "relaxed_in": "r²SCAN", "starting_structure": "a calculated one from the Open Quantum Materials Database"}, "values": {"electron_mass_mₑ": 4.7, "electron_masses_by_direction_mₑ": {"in the ab plane": 5.2, "along c": 4.0}, "electron_density_of_states_mass_mₑ": 8.1, "effective_density_of_conduction_states_at_300_K_per_cm3": 5.8e+20, "conduction_bottom_at": "zone-boundary point k = (0, 0, 1)", "distance_to_the_next_conduction_band_eV": 0.23, "hole_mass_mₑ": 2.5, "hole_masses_by_direction_mₑ": {"in the ab plane": 2.4, "along c": 2.8}, "hole_density_of_states_mass_mₑ": 10, "effective_density_of_valence_states_at_300_K_per_cm3": 8.1e+20, "valence_top_at": "Γ", "distance_to_the_next_valence_band_eV": 0.0}, "ground_state": {"method": "r²SCAN", "program": "dft", "energy_above_hull_meV_per_atom": 40, "magnetic_order": "none"}, "notes_on_the_results": {"notes": ["Two bands meet at the valence top.", "The remaining notes are on the crystal's structure and ground state.", "The crystal's relaxation moved far from the starting structure.", "The crystal lies 40 meV per atom above another structure of this formula, one from the Materials Project in space group P-1."], "on_the_method": {"known_error": "We have no test on bands as narrow as its electrons', whose masses depend strongly on the functional, and whose real carriers often hop as small polarons, while in our tests the holes' masses of nine semiconductors were 13% off HSE06's."}}, "run_times": {"this_property": ["r²SCAN single point with band energies, 5 runs (6 atoms, 4×4×4 k-mesh): from 10 s (bands at 67 k-points) to 29 s (bands at 320 k-points) on 4 vCPUs (AMD EPYC), summing to 1.9 min.", "BoltzTraP2, band interpolation and Boltzmann transport (6 atoms, 5 bands, 583 irreducible k-points): 8 s on 4 vCPUs (AMD EPYC).", "Together these used 8.1 vCPU-minutes."]}}